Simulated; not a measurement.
{"material": "amorphous SiO₂/largely crystalline HfO₂ with an oxide layer of Tm, at 10.9×10¹⁴ cations/cm²", "family": "thinner and thicker dipole layers between amorphous silica and largely crystalline hafnia", "design": {"dopant": "Tm", "codopant": null, "share": 50, "cations": 12}, "added_cations_1e14_per_cm2": {"Tm": 10.88}, "method": "Learned potentials made this structure. NEP89 quenched the two films, and PET-MAD relaxed them, and then, with every mass set to 25 u, melted the middle of the stack at 5000 K, held it at 3200 K for 4.5 ps, cooled it to 1400 K in 9 ps and then to 100 K, and relaxed it. r²SCAN in our DFT code at 500 eV (PAW, Γ point, dipole correction) then relaxed it for up to 12 steps, towards 0.12 eV/Å. Atoms tagged 0 stayed where the potentials put them, and those tagged 2 moved as one body. The undoped stacks' and crystalline oxides' values were calculated beforehand in our DFT code, with the same PAW files. A threshold shift is the vacuum step of a blank, which is the same stack with a layer of HfO₂, less this stack's. The learned potential is poor for open 4f shells, so it melted Lu in place of Tm, and only the DFT relaxation tells the two apart. There Tm is trivalent, with its 4f electrons held in the core, so their levels are left out of the gap. The blank's layer has as many cations as this one. What HSE06 adds to the blank is taken from a blank with eight. No cell was tested for whether bonds still join the silica to the hafnia.", "check_against_measurements": {"summary": "At these doses this method failed its check, on La, Al and Y. With 4 cations their shifts from the blank were 0.165 V off (root mean square), where predicting no shift gives 0.166, and with 12 they were 0.37 V off, against 0.29. From the stack with no layer, which wasn't the check's zero, they were 0.05 and 0.20 V off. At both doses the three came out in the measured order, and differences between them were 0.04 and 0.31 V off, against 0.26 and 0.47 for predicting none. The measured values were interpolated or scaled from other doses. The other elements, and the gap, thickness and energy, are unchecked.", "properties": {}}, "limits": "There is no silicon channel, gate metal or fixed charge, and the layer was put at the interface by hand. The potentials have no explicit long-range electrostatics. PET-MAD's energies favour large dipoles more than r²SCAN's do, so it probably exaggerates differences between layers. The slab's free faces can set its gap. The melt's height is fixed by an assumed volume for each oxide, which the added thickness mostly repeats.", "caution": "Some of these results are doubtful; see the notes after them.", "zero_of_the_shifts": "The blank only adds HfO₂ to HfO₂, which should shift nothing, yet its vacuum step lies 0.41 ± 0.05 V from that of the stack with no layer, for an unknown cause. So the zero of these shifts is unsure by about that much, and those from the blank were mostly more negative than the measured ones. This layer's mean shift is negative from the blank and positive from the stack with no layer, so the calculation doesn't show which way it moves a threshold.", "cells": 128, "threshold_shift_V": {"mean": -0.392, "standard_error": 0.08}, "added_thickness_angstrom": {"mean": 3.754, "standard_error": 0.024}, "slab_gap_r2SCAN_plus_HSE06_opening_eV": {"mean": 4.878, "standard_error": 0.04}, "energy_per_cation_from_crystalline_oxide_eV": {"mean": 0.175, "standard_error": 0.023}, "single_cells_shifts_V": [0.27, 1.25, -0.33, 1.6, -0.11, 0.72, 0.21, -1.32, -1.86, 0.25, -0.32, -1.24, -1.87, 0.64, -1.95, 0.07, 0.22, 0.54, -1.24, 0.36, 0.23, -0.32, 1.6, 0.31, -0.98, -0.47, 0.05, 0.8, -0.28, -0.96, -1.59, -0.05, -0.37, -0.12, -0.37, -0.75, 0.06, 0.71, 0.2, 0.45, -1.27, -0.96, -1.35, -0.12, -0.01, -0.16, 0.75, -0.79, 0.63, 0.05, -0.5, 0.18, -1.54, -1.23, 0.72, -1.56, 0.44, -0.99, 0.44, -0.2, -0.46, 0.04, -0.42, -0.37, -1.63, -1.63, -2.0, 0.09, -0.71, -0.5, -0.38, -0.82, 0.44, 0.17, -1.18, -0.58, 0.59, -1.37, -0.87, 0.97, -0.44, 0.18, 0.1, -0.86, -1.33, -1.12, -1.78, -0.06, 0.31, -1.1, -0.49, -1.62, -2.44, 0.03, -1.44, -1.04, -1.16, -2.25, -0.38, -1.14, -0.42, -0.32, 0.06, 0.07, -0.9, -0.13, -0.19, -0.5, 0.1, 0.74, -1.0, -0.36, -1.11, 0.49, -0.25, -2.28, 1.25, -0.31, 1.11, -1.6, 0.64, 0.89, 0.79, -0.69, 0.02, -2.62, -2.76, 1.16], "report": "Means over 128 cells, each ± its standard error. Learned potentials melted, quenched and relaxed them, and r²SCAN relaxed their middles further.\nThreshold shift from the blank: −0.39 ± 0.08 V. Single cells scatter by 0.91 V, with quartiles of −1.05, −0.32 and +0.22 V.\nThat is a dipole of −0.10 ± 0.02 D for each added cation, counted positive where the hafnia's side is positive.\nFrom the stack with no layer, the shift would be +0.02 ± 0.08 V. At this dose that zero came nearer the measurements, on the three elements that were compared. The two zeros give opposite signs here.\nFormal ionic charges on the same atoms, with no electronic screening, would give −0.31 ± 0.32 V from the blank.\nIn 4 of the cells, HSE06 at fixed atoms moves the shift by +0.01 ± 0.02 V. That isn't included.\nNo measured shift was compared for Tm.\nTm: effective coordination number 5.2, with Tm–O bonds of 2.21 Å. Of its oxygens, 47% also bind Si and 50% Hf. Its depths have a standard deviation of 2.3 Å.\nAgainst the stack with no layer, Si–O–Si bridges change by −4.6 ± 0.2 a cell, and oxygens on just one Si by +9.4 ± 0.4. Against the blank, whose HfO₂ itself opens about two bridges, they change by −2.3 ± 0.2 and +4.6 ± 0.4.\nThickness added to the stack with no layer: +3.75 ± 0.02 Å. The melt was held 3.91 Å taller, by an assumed 35.9 Å³ for each added cation with its oxygen, so this thickness mostly repeats an input.\nGap of the whole slab: 4.88 ± 0.04 eV, against 5.10 in the blank. It is r²SCAN's mean of 3.86 eV, plus the 1.02 eV that HSE06 adds in 4 of the cells.\nIn r²SCAN the highest filled state lies 95% on O, with 22% in the two unmelted outer layers. In r²SCAN the lowest empty state lies 49% on O, 40% on Hf, 7% on Tm, with 59% in the two unmelted outer layers. A state's shares are as our DFT code divides it among the atoms, and another division would give other shares.\nEnergy to take in a cation from Tm₂O₃ (space group 206, relaxed in r²SCAN in VASP): +0.18 ± 0.02 eV. It includes what the fast quench leaves in the glass.\nThe learned potential is poor for open 4f shells, so it melted Lu in place of Tm, and only the DFT relaxation tells the two apart. There Tm is trivalent, with its 4f electrons held in the core, so their levels are left out of the gap.\nThe blank's layer has as many cations as this one. What HSE06 adds to the blank is taken from a blank with eight. No cell was tested for whether bonds still join the silica to the hafnia.\nr²SCAN's root mean square force on the melted atoms was 0.22 eV/Å before it relaxed them. The largest force left in a cell has a median of 0.10 eV/Å, and is at most 2.68.", "notes_on_the_results": {"known_limit": "Where our DFT code holds a lanthanide's 4f shell in the core, it uses pslibrary's PAW files with an added f projector. That projector was set by agreement with VASP, so a repeat in VASP isn't wholly independent. "}, "run_times": ["melt and quench of 2 cells with the learned potential PET-MAD, 64 runs (174 atoms): 3,238 to 5,021 s each on 4 vCPUs (AMD EPYC).", "r²SCAN relaxation in our DFT code, 128 runs (174 atoms): 156 to 1,093 s each on 16 vCPUs (AMD EPYC, Intel Xeon).", "HSE06 single point in our DFT code, 4 runs (174 atoms): 609 to 1,750 s each on 16 vCPUs (AMD EPYC, Intel Xeon)."]}